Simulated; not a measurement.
{"formula": "NaFeBr4", "space_group": "Pnma", "property": "altermagnetism and spin splitting", "method": {"name": "r²SCAN+U+rVV10 (U = 2.5 eV on Fe)", "program": "dft", "known_error": "Its classing of a given order agreed with a second analysis for all 137 antiferromagnets in our tests, so it is as sure as the calculated order and structure."}, "notes": ["In the calculated order, spins are opposed in half of the Fe–Fe pairs at 5.48 Å and in half at 6.38 Å. The real crystal's pattern can be another.", "The remaining notes are on the crystal's structure and ground state.", "In our tests on five chlorides and bromides, the gap in r²SCAN with a U was up to 1.5 eV too narrow.", "r²SCAN+U+rVV10 can choose the wrong magnetic order, or give one to a crystal that really has none."], "values": {"is_altermagnet": false, "largest_spin_moment_within_a_sphere_μB": 3.88, "best_other_order_less_best_altermagnet_meV_per_magnetic_atom": -7.2}, "structure": {"cell": {"a": 13.662, "b": 7.413, "c": 7.337}, "sites": [["Na", "4c", 0.1543, 0.25, 0.0486], ["Fe", "4c", 0.3988, 0.25, 0.2993], ["Br", "4c", 0.038, 0.25, 0.385], ["Br", "4c", 0.4496, 0.25, 0.6062], ["Br", "8d", 0.2023, 0.4984, 0.7354]], "relaxed_in": "r²SCAN+U+rVV10 (U = 2.5 eV on Fe)", "starting_structure": "a calculated one from the Materials Project"}, "ground_state": {"method": "r²SCAN+U+rVV10", "program": "dft", "energy_above_hull_meV_per_atom": 22, "magnetic_order": "antiferromagnetic"}, "notes_on_the_results": {"notes": ["It isn't an altermagnet, since a translation takes one spin's atoms to the other's, which makes the two spins' bands the same at every k-point. Of the orders that were searched, the best altermagnet lies 7.2 meV per Fe higher. That compares the best order of each sort on the structure and k-points of the search's rougher runs, and so leaves out what each gains by relaxing."]}}